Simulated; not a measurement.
{"formula": "ScZrNiRu", "space_group": "F-43m", "property": "Bader charges", "method": {"name": "r²SCAN, with Bader's analysis of the density", "program": "our DFT code", "known_error": "In our tests on over 100 crystals, our DFT code's and VASP's mean charges of an element differed by 0.01 e in the median, and by about 0.3 e at most, in perchlorates, where our DFT code's match a calculation with all the electrons."}, "notes": ["A Bader charge is not an oxidation state: in a salt it's usually smaller, and in an alloy it also counts how the atoms share the space.", "Our own script averages the atoms' charges, and gives any maximum of the density on a bond between two like atoms of a non-metal or metalloid to those atoms.", "Electrons between the atoms, as in an electride, count as an atom's unless the density has a maximum there."], "caution": "The crystal's structure or ground state is in some doubt; see the notes after the results.", "values": {"mean_charges_e": {"Sc": 1.51, "Zr": 1.46, "Ni": -1.1, "Ru": -1.88}, "mean_basin_volumes_Å3": {"Sc": 10.3, "Zr": 13.9, "Ni": 17.7, "Ru": 24.0}}, "structure": {"cell": {"a": 6.41}, "sites": [["Sc", "4a", 0, 0, 0], ["Zr", "4b", 0.5, 0.5, 0.5], ["Ni", "4c", 0.25, 0.25, 0.25], ["Ru", "4d", 0.75, 0.75, 0.75]], "relaxed_in": "r²SCAN", "starting_structure": "a calculated one from the Alexandria database"}, "ground_state": {"method": "r²SCAN", "program": "our DFT code", "energy_above_hull_meV_per_atom": 52, "magnetic_order": "antiferromagnetic"}, "notes_on_the_results": {"notes": ["The remaining notes are on the crystal's structure and ground state.", "Only some starts reach its moments, and DFT often gives such a metal moments that the real one lacks, so this one's may not be real."]}, "run_times": {"this_property": ["Our DFT code, r²SCAN single point with Bader charges (8 atoms, 1,728 k-points, spin-polarised): 51 s on 16 vCPUs (AMD EPYC)."]}}